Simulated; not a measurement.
{"formula": "TiSnO4", "space_group": "I-4m2", "property": "electronic permittivity and Born charges", "method": {"name": "HSE06 perturbation theory, with the ions held, on the structure from r²SCAN", "program": "dft", "known_error": "In our tests of HSE06 on 19 crystals without moments, the electronic permittivity was typically 2% from the measured one, and at worst 35% too low."}, "notes": ["The indices and the reflectance, at normal incidence, hold well below the gap and above the vibrations, and the polarisability is by Clausius and Mossotti's relation. A single permittivity is a mean over directions, and the single index and the reflectance follow from the mean electronic permittivity. The principal indices are listed lowest first, and the birefringence is their spread.", "Tensors have x along a and y in the plane of a and b, and a Born tensor is that of the atom at its site's listed position, with a row for each direction of the field. An element's sites are numbered in the structure's order.", "The structure's stability wasn't tested in HSE06.", "The values leave out spin–orbit coupling.", "The remaining notes are on the crystal's structure and ground state.", "The gap in r²SCAN is typically 20 to 30% too narrow, by our tests."], "caution": "Some of these results are doubtful; see the notes after them.", "values": {"electronic_permittivity": 4.4, "refractive_index": 2.1, "principal_refractive_indices": [2.074, 2.11, 2.11], "birefringence": 0.036, "reflectance_below_the_gap": 0.126, "electronic_polarisability_Å3_per_formula_unit": 9.6, "electronic_permittivity_tensor": [[4.45, 0, 0], [0, 4.45, 0], [0, 0, 4.3]], "born_charges_e": [{"site": "Ti", "mean": 5.84, "tensor": [[6.21, 0, 0], [0, 6.21, 0], [0, 0, 5.12]]}, {"site": "Sn", "mean": 4.23, "tensor": [[4.06, 0, 0], [0, 4.06, 0], [0, 0, 4.56]]}, {"site": "O1", "mean": -2.31, "tensor": [[-1.2, 0, 0], [0, -2.8, 0], [0, 0, -2.93]]}, {"site": "O2", "mean": -2.73, "tensor": [[-1.16, 0, 0], [0, -5.11, 0], [0, 0, -1.91]]}]}, "structure": {"cell": {"a": 3.853, "c": 10.197}, "sites": [["Ti", "2a", 0, 0, 0], ["Sn", "2c", 0, 0.5, 0.25], ["O", "4e", 0, 0, 0.1954], ["O", "4f", 0, 0.5, 0.0424]], "relaxed_in": "r²SCAN", "starting_structure": "a calculated one from the Alexandria database"}, "ground_state": {"method": "r²SCAN", "program": "dft", "energy_above_hull_meV_per_atom": 82, "magnetic_order": "none"}, "notes_on_the_results": {"notes": ["Those differ slightly, which adds to the error of any difference between the runs, and can by itself fail a check.", "The field's first k-mesh was too coarse, so HSE06's response is from a finer one.", "The remaining notes are on the crystal's structure and ground state.", "Another structure of this formula, one from the Materials Project in space group Cmmm, lies 56 meV per atom below the crystal."]}, "run_times": {"this_property": ["HSE06 single point (6 atoms, 32 k-points): 7 s on 16 vCPUs (AMD EPYC).", "HSE06 DFPT permittivity and Born charges with their ground state (6 atoms, 32 k-points): 64 s on 16 vCPUs (AMD EPYC).", "HSE06 DFPT permittivity and Born charges with their ground state (6 atoms, 147 k-points, further k-points of its own for the field's response): 30 s on 16 vCPUs (AMD EPYC).", "Together these used 27 vCPU-minutes."]}}